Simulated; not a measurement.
{"reaction": "Si(CF3)Cl3 → SiCl3 + CF3", "what": "Loss of CF3 from trichloro(trifluoromethyl)silane as a radical, in the gas", "ligands": {"CF3": "trifluoromethyl"}, "about": "Each species is calculated as one uncharged molecule in vacuum, in its lowest form found, whatever its form in a real solid, liquid or vapour. Molecules are chosen to fill series, and some have never been made.", "series": ["Loss of CF3 from M(CF3)Cl3 as a radical, in the gas", "Loss of X from SiCl3X as a radical, in the gas", "Loss of CF3 from Si(CF3)Z3 as a radical, in the gas"], "method": {"program": "The DFT code, in Gaussian basis sets, with all electrons and scalar relativity (X2C).", "structures": "Shapes, conformers and spins were searched with the learned potential OrbMol-v2. The lowest few of each spin were then relaxed in PBE0-D3(BJ), which also gave the harmonic vibrations. That used x2c-TZVPPall on C and H, and the energies' basis on other atoms.", "energies": "Single points on those structures, each with a search for lower electronic states, in x2c-TZVPPall (quadruple zeta from K on) with added diffuse functions, and with no counterpoise correction. Open shells are unrestricted, and so is a singlet where that lowers it. Each species has the spin that is lowest in ωB97M-V, which is the main method. ωB97M(2) is a double hybrid.", "CCSD(T)": "On restricted Hartree–Fock orbitals, in x2c-TZVPPall, plus MP2's change on going to x2c-QZVPPall with added diffuse functions. Hf to Hg instead have cc-pwCVTZ-PP and cc-pwCVQZ-PP, with core potentials. The valence is correlated, with any shells just under it, and the rest is frozen. It isn't extrapolated to a complete basis.", "thermal_terms": "An ideal gas at 1 bar, of rigid rotors with PBE0-D3(BJ)'s unscaled harmonic vibrations. The entropy of modes under about 100 cm⁻¹ is damped by Grimme's formula. Only one conformer counts, so entropies and free energies of floppy molecules are rough. All the methods share these terms, and the spin–orbit shift.", "charges_and_bond_orders": "Intrinsic charges and spin populations come from the DFT code's own form of intrinsic atomic orbitals, and bond orders are Wiberg–Mayer indices in similar orbitals.", "spin_orbit_coupling": "Only degenerate radicals' first-order lowering is counted, from their PBE0 orbitals, or for a free atom from the DFT code's built-in PBE atom."}, "check_against_measurements": "On 36 measured main-group bond enthalpies (nearly all to H, halogens or alkyls, and none of them to Ga or In), ωB97M-V is off by a mean of 10 kJ/mol (3.1%), and passes the marks that were set beforehand. Its changes between like molecules are 18% off, and 40 of the 40 clear ones have the right sign. The other methods' mean errors are PBE0-D3(BJ) 4.7% on 39, r²SCAN-D4 5.4% on 39, ωB97M(2) 3.3%, CCSD(T) 3.3% on 38. Cases that the two ωB97M functionals were probably fitted to don't count for those.", "check_of_the_search": "Of 139 random reactions that were searched again, with 2.5 times the effort and other random starts, 0 of 263 species and 2 of 32 saddles came out over 4 kJ/mol lower. The largest fall in a barrier was 41 kJ/mol (13%). The reaction enthalpies moved by a mean of 0.1 kJ/mol (0.04%). That leaves out 1 whose repeat hadn't ended.", "products_less_reactants": {"enthalpy_at_298_K_kJ_per_mol": {"ωB97M-V": 361.0, "PBE0-D3(BJ)": 326.9, "r²SCAN-D4": 319.2, "ωB97M(2)": 358.2, "CCSD(T)": 353.8}, "agreement": "The 5 values agree on its sign. They span 42 kJ/mol, or 12% of ωB97M-V's.", "its_parts_kJ_per_mol": {"ωB97M-V electronic energy": 367.6, "spin–orbit shift": 0.0, "PBE0-D3(BJ) zero-point energy": -7.3, "heating to 298 K": 0.7}, "PBE0-D3(BJ)_entropy_at_298_K_J_per_mol_K": 188, "ωB97M-V_Gibbs_energy_at_1_bar_kJ_per_mol": {"298 K": 305, "500 K": 265, "700 K": 227}, "D3(BJ)_dispersion's_part_of_PBE0's_value_kJ_per_mol": 9.0}, "the_broken_bond_in_PBE0-D3(BJ)": {"ligand": "CF3", "distances_Å": {"Si–C": 1.93}, "bond_order": 0.74, "relaxed_force_constant_N_per_m": 262, "ligand's_intrinsic_charge_e": -0.27, "ligand's_Bader_charge_e": -0.71, "electronic_energy_to_part_the_unrelaxed_fragments_kJ_per_mol": 349, "their_relaxation_afterwards_kJ_per_mol": {"the rest": -3, "the ligand": -14}}, "ceilings_on_the_rate": {"method": "A rough ceiling, as no path was searched: the equilibrium constant, times the rate at which the two products would rejoin if every collision of hard spheres 5 Å across did so, and at most kT/h. A barrier to rejoining, a change of spin or the need to line up makes the real rate lower, perhaps by powers of ten. It's the forward rate alone, in the high-pressure limit, so a small molecule at a reactor's pressure can be far slower, and a surface far faster. The rates aren't checked against measurements, and an error of 10 kJ/mol changes one 8-fold at 300 °C. The methods share their entropies, whose error can be tenfold too, and isn't in the spread.", "200 °C": {"log10_of_the_rate_per_s": {"ωB97M-V": -20.1, "PBE0-D3(BJ)": -16.4, "r²SCAN-D4": -15.5, "ωB97M(2)": -19.8, "CCSD(T)": -19.3}, "spread_across_methods_in_powers_of_ten": 4.6, "in_ωB97M-V": {"set_by": "the products' parting", "ΔH_kJ_per_mol": 359, "log10_of_the_prefactor_of_exp(−ΔH/RT)_per_s": 19.5}}, "300 °C": {"log10_of_the_rate_per_s": {"ωB97M-V": -13.2, "PBE0-D3(BJ)": -10.1, "r²SCAN-D4": -9.4, "ωB97M(2)": -12.9, "CCSD(T)": -12.5}, "spread_across_methods_in_powers_of_ten": 3.8, "in_ωB97M-V": {"set_by": "the products' parting", "ΔH_kJ_per_mol": 357, "log10_of_the_prefactor_of_exp(−ΔH/RT)_per_s": 19.4}}, "400 °C": {"log10_of_the_rate_per_s": {"ωB97M-V": -8.3, "PBE0-D3(BJ)": -5.7, "r²SCAN-D4": -5.1, "ωB97M(2)": -8.1, "CCSD(T)": -7.8}, "spread_across_methods_in_powers_of_ten": 3.2, "in_ωB97M-V": {"set_by": "the products' parting", "ΔH_kJ_per_mol": 356, "log10_of_the_prefactor_of_exp(−ΔH/RT)_per_s": 19.3}}}, "species": [{"species": "Si(CF3)Cl3", "name": "trichloro(trifluoromethyl)silane", "formula": "CCl3F3Si", "spin": "singlet", "starts_relaxed": {"by the learned potential": 16, "by DFT, until clearly higher": 3}, "in_PBE0-D3(BJ)": {"bonds_to_the_centre": [{"ligand": "CF3", "count": 1, "distances_Å": {"Si–C": 1.93}, "bond_order": 0.74, "relaxed_force_constant_N_per_m": 262, "ligand's_intrinsic_charge_e": -0.27}, {"ligand": "Cl", "count": 3, "distances_Å": {"Si–Cl": 2.018}, "bond_order": 0.93, "relaxed_force_constant_N_per_m": 315, "ligand's_intrinsic_charge_e": -0.27}], "angles_degrees": {"C–Si–Cl": [108], "Cl–Si–Cl": [111]}, "centre's_charge_e": {"intrinsic": 1.09, "Bader": 2.91}, "dipole_moment_D": 1.21, "highest_filled_level_eV": -9.73, "orbital_gap_eV": 9.0, "zero_point_energy_kJ_per_mol": 52.7, "entropy_at_298_K_J_per_mol_K": 396, "strongest_harmonic_infrared_bands_[cm⁻¹,km/mol]": [[171, 7], [537, 100], [639, 342], [1152, 381], [1223, 169]], "atoms_Å": "Si 0.000 0.000 0.000; F -2.111 -0.243 1.698; C -1.108 0.611 1.458; F -0.400 0.732 2.589; F -1.649 1.807 1.190; Cl 1.472 1.354 -0.269; Cl 0.756 -1.800 0.510; Cl -1.164 -0.142 -1.642"}}, {"species": "SiCl3", "name": "silicon trichloride", "formula": "Cl3Si", "spin": "doublet", "⟨S²⟩_in_ωB97M-V": 0.752, "starts_relaxed": {"by the learned potential": 16, "by DFT, until clearly higher": 3}, "in_PBE0-D3(BJ)": {"bonds_to_the_centre": [{"ligand": "Cl", "count": 3, "distances_Å": {"Si–Cl": 2.043}, "bond_order": 0.97, "relaxed_force_constant_N_per_m": 277, "ligand's_intrinsic_charge_e": -0.28}], "angles_degrees": {"Cl–Si–Cl": [109]}, "centre's_charge_e": {"intrinsic": 0.83, "Bader": 2.2}, "centre's_intrinsic_spin_population": 0.73, "dipole_moment_D": 0.56, "highest_filled_level_eV": -7.11, "orbital_gap_eV": 3.62, "zero_point_energy_kJ_per_mol": 13.2, "entropy_at_298_K_J_per_mol_K": 320, "strongest_harmonic_infrared_bands_[cm⁻¹,km/mol]": [[162, 2], [237, 5], [470, 19], [586, 336]], "atoms_Å": "Si 0.000 0.000 0.000; Cl 1.492 -1.090 -0.872; Cl 0.584 1.951 0.158; Cl -0.384 -0.747 1.862"}}, {"species": "CF3", "name": "trifluoromethyl radical", "formula": "CF3", "smiles": "F[C](F)F", "spin": "doublet", "⟨S²⟩_in_ωB97M-V": 0.752}], "run_times": ["search over shapes, conformers and spins, with the learned potential OrbMol-v2, 3 runs (4 to 8 atoms): 11 to 26 s each on 4 vCPUs (AMD EPYC).", "PBE0-D3(BJ) relaxations and vibrations, in the DFT code, 3 runs (4 to 8 atoms): 25 to 375 s each on 4 vCPUs (AMD EPYC).", "single points in four functionals, with PBE0's charges and bond orders, in the DFT code, 3 runs (4 to 8 atoms): 10 to 94 s each on 4 vCPUs (AMD EPYC).", "CCSD(T) in a triple-zeta basis, and MP2 in a quadruple-zeta one, in the DFT code (8 atoms): 70 s on 16 vCPUs (AMD EPYC).", "CCSD(T) in a triple-zeta basis, and MP2 in a quadruple-zeta one, in the DFT code (4 atoms): 19 s on 8 vCPUs (AMD EPYC).", "CCSD(T) in a triple-zeta basis, and MP2 in a quadruple-zeta one, in the DFT code (4 atoms): 17 s on 4 vCPUs (AMD EPYC).", "PBE0-D3(BJ) single points of the two unrelaxed fragments, in the DFT code (4 atoms): 8 s on 4 vCPUs (AMD EPYC)."]}